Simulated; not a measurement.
{"formula": "Na2RhP2", "space_group": "P4/mbm", "property": "relaxed structure and formation energy", "method": {"name": "r²SCAN", "program": "dft", "known_error": "On compounds other than oxides and halides in our tests, it missed measured formation enthalpies by 0.06 eV per atom and volumes by 1.6% on average. Its competing phases and elements may have used any of our builds. Put on one zero, their energies agreed within 0.13 meV per atom in nine of ten, but about one magnetic run in fifty ended in another state."}, "notes": ["A learned potential took the relaxation's first steps, and DFT finished it. No distortion of lower symmetry was looked for, except any that an order of spins or orbitals brings, so the crystal may be unstable against one.", "The hull is built from a list of measured and predicted phases of these elements, in the same method. Most of those were relaxed by a learned potential and then loosely by DFT, which in a few left the potential's cell as it was.", "In our tests the cohesive energies of 22 transition metals missed by 0.4 eV per atom on average, and a compound carries its elements' errors in proportion.", "The states at the Fermi level are averaged over about 0.1 eV.", "The formation energy is relative to bcc Na, fcc Rh and black P (measured enthalpies usually start from red P or else from white P, which lies higher).", "Our list of phases has no other structure of this formula, so none was compared."], "values": {"formation_energy_eV_per_atom": -0.694, "energy_above_hull_meV_per_atom": 0, "cohesive_energy_eV_per_atom": 3.57, "band_gap_eV": 0.0, "states_at_fermi_level_per_eV_per_atom": 0.22, "unenhanced_sommerfeld_coefficient_mJ_per_K2_per_mol_of_atoms": 0.53, "density_g_per_cm3": 4.11, "volume_Å3_per_atom": 17.03, "magnetic_order": "none", "dimensions_of_bonding": 3, "is_polar": false, "nearest_neighbours_Å": {"P–P": 2.22, "Rh–P": 2.35, "Na–P": 2.86}, "neighbours": {"Na": "6 P (2 at 2.86 and 4 at 3.03 Å)", "Rh": "4 P at 2.35 Å [RhP₄ square]", "P": "1 P at 2.22 Å, 2 Rh at 2.35 Å and 6 Na (2 at 2.86 and 4 at 3.03 Å)"}, "shortest_distances_of_other_pairs_Å": {"Na–Na": 3.07, "Na–Rh": 3.23}, "lowest_mixture_of_other_formulas": [{"formula": "NaRh2P2", "space_group": "I4/mmm", "share_of_atoms": 0.5, "formation_energy_eV_per_atom": -0.775, "structure_is_from": "OQMD"}, {"formula": "Na5P4", "space_group": "C2/m", "share_of_atoms": 0.386, "formation_energy_eV_per_atom": -0.513, "structure_is_by_analogy": true}, {"formula": "Na3P", "space_group": "P6_3/mmc", "share_of_atoms": 0.114, "formation_energy_eV_per_atom": -0.469, "structure_is_from": "the Materials Project"}], "energy_above_that_mixture_meV_per_atom": -55}, "structure": {"cell": {"a": 5.994, "c": 4.741}, "sites": [["Na", "4g", 0.1812, 0.6812, 0], ["Rh", "2b", 0, 0, 0.5], ["P", "4h", 0.3693, 0.8693, 0.5]], "relaxed_in": "r²SCAN", "before_relaxation": {"source": "a calculated one from the Open Quantum Materials Database", "space_group": "P4/mbm", "cell": {"a": 6.017, "c": 4.788}, "sites": [["Na", "4g", 0.1823, 0.6823, 0], ["Rh", "2b", 0, 0, 0.5], ["P", "4h", 0.3694, 0.8694, 0.5]]}}, "notes_on_the_results": {"notes": ["Through its 6 P, Na shares faces with 3 Na, edges with 6 Na and 4 Rh, and corners with 8 Na (Na–P–Na 148°) and 4 Rh. Through its 4 P, Rh shares edges with 8 Na, and corners with 8 Na and 4 Rh (Rh–P–Rh 129°).", "The relaxed crystal is itself among the listed phases, one from OQMD.", "No lower state came from starting with parallel or opposed spins."]}, "run_times": {"relaxation_and_ground_state": ["The learned potential PET-MAD, first guess at the structure, which DFT may not use (10 atoms): 13 s on 4 vCPUs (AMD EPYC).", "r²SCAN single point, 10 runs: from 6 s (10 atoms, 250 k-points, light settings) to 25 s (20 atoms, 100 k-points, spin-polarised, light settings) on 4 vCPUs (Intel Xeon), summing to 2.2 min.", "r²SCAN single point, 2 runs (20 atoms, spin-polarised, light settings): 8 s (90 k-points) and 28 s (5×5×5 k-mesh) on 16 vCPUs (Intel Xeon).", "r²SCAN relaxation (10 atoms, 216 k-points, 6 steps): 20 s on 4 vCPUs (Intel Xeon).", "r²SCAN single point with band energies (10 atoms, 250 k-points, bands at 138 k-points): 5 s on 16 vCPUs (Intel Xeon).", "Together these used 22 vCPU-minutes."]}}